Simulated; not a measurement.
{"formula": "CuZrTiSe4", "space_group": "Imma", "property": "barrier to an atom's migration", "of": {"atom": "Cu", "mechanism": "vacancy", "path": "the easiest"}, "method": {"name": "r²SCAN in a supercell, on paths from nudged elastic bands in the learned potential PET-OMat", "program": "The DFT code, with UPET 0.3.1 and ASE 3.30 for the paths", "known_error": "For vacancies in eight pure metals in our tests, plain r²SCAN missed measured barriers by 0.12 eV on average."}, "notes": ["The barrier is the least energy, above the lowest form of one isolated vacancy, at which the hops that were found join into an endless path. The energy to make the vacancy, its binding to other defects, and zero-point motion are left out.", "The supercell has 56 atoms and repeats every 10.8 Å, with the crystal's lattice held. The vacancy is neutral, since the crystal comes out as a metal. If the real one has a gap, its vacancy may be charged, and have another barrier.", "The potential's own figures come from structures that the learned potential PET-OMat relaxed and DFT didn't. The potential was trained on PBE.", "PET-OMat takes no spins as input, and learned mostly from parallel ones.", "The search follows a limited number of forms and hops, and can miss a lower path.", "Fixed settings of the search for hops, unless a run says otherwise: BFGS relaxes the defect's forms to 0.015 eV/Å or for 150 steps, whichever comes first. Each hop is first relaxed halfway along, in up to 5 of the roomiest ways past the atoms in between. Only hops that may bear on a barrier, and a few more, get a band, by one of those ways. Another way gets one only if its middle lies below that band's top, so a lower way can be missed. A band starts with 5 to 9 images between its ends, and has springs of 1 eV/Å² and the improved tangent. FIRE moves it to 0.3 eV/Å or for 25 steps, and then, with its top image climbing and looser limits for the others, to 0.04 eV/Å or for 80 steps. A band that passes a resting place is split there. A top image that hasn't settled is then moved on its own, by BFGS. A hop is given up if its ends relax to other places, if over 0.12 eV/Å is left on its top image, or if an atom jumps over 2.2 Å between images. In a larger cell BFGS relaxes each form and saddle to 0.01 eV/Å or for 110 steps, with a saddle kept from moving along its unstable mode, or along its band if none is found. It counts as lost there if its fastest atom's distance to one of its 4 nearest neighbours changes by over 0.3 Å. Any band still running 120 minutes into the search is stopped, and so is any relaxation at 180 minutes.", "Fixed settings of the denser bands in PET-OMat: up to 12 hops that still have no saddle, and may decide the easiest path or the barrier that was asked for, get such bands from two starts, and keep the lower. Those have 7 to 35 images between their ends, whatever number the run has set, and springs of 5 eV/Å². FIRE moves them whole for up to 250 steps, and only then do their top images climb, by BFGS. They are given up 220 minutes into the search, and in this potential the search's other two limits on time are 180 minutes longer than usual.", "Fixed settings of DFT's correction of a hop: it takes up to 10 quasi-Newton steps, which start from the potential's force constants and move no atom over 0.2 Å. They end once the next is predicted to change the energy by under 0.02 eV, or 0.06 after the last that is allowed, and that change is added. A saddle whose first forces reach 0.15 eV/Å (rms) is also tested by a step off it, if any step is left.", "The remaining notes are on the crystal's structure and ground state.", "Without a U, r²SCAN can turn an insulating sulfide or selenide with moments into a metal, as r²SCAN did GaV₄S₈ in our tests, though most such metals had no gap in HSE06 either.", "r²SCAN can give a metal moments that are too large, or that the real one lacks, and can choose the wrong order."], "caution": "Some of these results are doubtful; see the notes after them.", "values": {"barrier_eV": 0.64, "path_crosses_the_crystal": "along b", "hops_calculated_in_DFT": [{"between": "two Cu sites", "length_Å": 4.73, "direction": "along ⟨021⟩", "saddle_above_the_lowest_form_eV": 0.64}, {"between": "two Cu sites", "length_Å": 4.57, "direction": "along ⟨201⟩", "saddle_above_the_lowest_form_eV": 0.69}], "neighbours_of_the_moving_atom": {"at_the_limiting_saddle": "4 Se at 2.39 to 2.73 Å, 2 more Se at 2.82 to 3.04 Å and 2 Zr at 3.50 to 3.96 Å", "nearest_other_atom_there": "Ti at 3.62 Å", "nearest_Se_there_had_they_not_moved": "2.30 to 2.80 Å", "nearest_Se_when_it_is_on_its_lattice_site": "4 at 2.38 Å"}, "by_the_learned_potential_alone": {"barrier_without_size_correction_eV": 0.73, "energies_along_the_limiting_hop_without_size_correction_eV": [0.0, 0.19, 0.44, 0.64, 0.73, 0.64, 0.73, 0.64, 0.46, 0.21, 0.0], "limiting_hop_bows_by_Å": 0.6}}, "structure": {"cell": {"a": 7.563, "b": 7.647, "c": 10.735}, "sites": [["Cu", "4e", 0, 0.25, 0.6301], ["Zr", "4a", 0, 0, 0], ["Ti", "4c", 0.25, 0.25, 0.25], ["Se", "8h", 0, 0.0125, 0.2507], ["Se", "8i", 0.25, 0.25, 0.4941]], "relaxed_in": "r²SCAN", "starting_structure": "a calculated one from the Alexandria database"}, "ground_state": {"method": "r²SCAN", "program": "dft", "energy_above_hull_meV_per_atom": 30, "magnetic_order": "ferromagnetic"}, "notes_on_the_results": {"notes": ["The barrier isn't corrected for the strain between the defect and its periodic copies, which is often worth 0.1 eV. The potential's correction, from a cell of 280 atoms (20.1 Å), wasn't applied, since not every form and saddle could be followed into that cell.", "In the potential, and before any correction for the cell's size, the limiting hop has a resting place on the way, 0.09 eV below the saddle.", "The supercell's net moment is 6.6 μB with the vacancy at rest, and 6.6 at the saddle. Each was started from one pattern of spins, and other states of the spins or orbitals, which weren't searched, could shift the barrier.", "On the potential's vacancy and saddle, r²SCAN found forces of 0.09 eV/Å (rms). Relaxing them in r²SCAN moved atoms by up to 0.14 Å. That took 1 step for the vacancy and 2 steps for the saddle.", "Joining hops into one network in all three directions takes 0.69 eV, by a calculation that rests partly on structures which only the potential relaxed. As the potential relaxes it, the path of the 0.69 eV hop bows 2.1 Å, so there may be other ways between its ends, which weren't followed.", "In the supercell the potential has 0.73 eV for the saddle that limits its own easiest path, and on the same structures, with no atom moved, a second potential, MACE-MPA-0, has 0.62 eV."]}, "run_times": {"this_property": ["The learned potential PET-OMat, relaxations and nudged elastic bands for a vacancy's hops, then single points of the smaller cell in MACE-MPA-0 (55 atoms, at least 2 paths, minima and saddles relaxed again with 279 atoms): 8.5 min on 16 vCPUs (AMD EPYC).", "The learned potential PET-OMat, finite-difference Hessian to precondition DFT's steps, 3 runs (55 atoms): 25 to 29 s each on 4 vCPUs (Intel Xeon), summing to 82 s.", "r²SCAN single point, 8 runs (55 atoms, 4×4×4 k-mesh, spin-polarised): 2.5 to 17 min each on 16 vCPUs, summing to 53 min.", "Together these used 16 vCPU-hours."]}}